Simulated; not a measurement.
{"material": "amorphous Ta₁O₁.₅₂N₀.₆₅ on 4H-SiC", "family": "amorphous insulators on GaN and silicon carbide", "design": {"channel": "4H-SiC", "host": "Ta", "guest": null, "share": 0.3, "nitrogen": 0.3}, "what": "one periodic stack of amorphous Ta₁O₁.₅₂N₀.₆₅ and 4H-SiC(0001), with two interfaces", "formula": "Ta30C120H24N22O54Si120", "method": "Quenched from the melt with the learned potential PET-MAD, and partly relaxed in r²SCAN with the channel's inner planes held. The barriers use this stack's line-up, HSE06 edges for the channel, and dielectric-dependent PBE0 edges for the vibrating glass. The channel is two mirrored halves, whose backs are capped with hydrogen and face each other across a gap.", "check_against_measurements": {"summary": "Barriers for holes were compared with 18 photoemission values from three groups, mostly of simple oxides on GaN. A change of insulator within one group's values was 0.63 eV off, against 1.03 eV for predicting no change, but among the metal oxides alone it was hardly better than predicting no change. Barriers for electrons failed the same check (1.6 eV off, no better than no change), and oxynitrides, the interface's own dipole and the other properties are unchecked.", "properties": {"barrier for holes": {"bar": "missed, with an error in a change of 0.63 eV, where 0.5 was allowed and predicting no change gives 1.03", "least_change_taken_as_resolved": "0.65 eV"}}, "failed": {"barrier for electrons": "an error in a change of 1.63 eV, against a bar of 0.50 and 1.60 for predicting no change"}}, "known_limit": "Against 12 measured cases on GaN and SiC, ten of this method's conduction edges were within about 0.8 eV, as often high as low. MgO's was about 3 eV too low, and that of an oxide of Al and Ti 1.5 eV too high. So a change in the barrier for electrons between insulators was no better than predicting none.", "caveats": ["By our own rule, a cell is partly crystallised if its cations' strongest Bragg peak is over half a perfect crystal's. Glassy ones have 0.15 to 0.4 of it, and some lie between.", "The hybrid's gaps of these glasses can miss those of real films by about 2 eV either way. Silica's is 9.9 eV against a measured 8.9 (Afanas'ev and Stesmans, 2000), and MgO's barriers on GaN are 2.3 eV for holes and 0.1 for electrons, against a measured 1.2 and 2.8 (Supardan and colleagues, 2019)."], "quench_ps": 13.8, "partly_crystallised": false, "strongest_bragg_peak_of_the_cations": 0.271, "barriers_ev": {"electrons": -0.269, "holes": 0.945}, "r2scan_gap_at_one_k_point_ev": 2.083, "largest_force_left_ev_angstrom": 0.284, "structure_from_learned_potential": {"lattice_angstrom": [[9.228, 5.328, 0.0], [-9.228, 5.328, 0.0], [0.0, 0.0, 44.203]], "sites_fractional": [["Si", 0.0039, 0.5068, 0.6211], ["Si", 0.1664, 0.8384, 0.6192], ["Si", 0.0035, 0.0077, 0.6205], ["Si", 0.1648, 0.3372, 0.6193], ["Si", 0.3331, 0.6762, 0.6212], ["Si", 0.3365, 0.172, 0.6209], ["Si", 0.4952, 0.4994, 0.6218], ["Si", 0.6692, 0.8348, 0.6184], ["Si", 0.506, 0.0063, 0.6187], ["Si", 0.666, 0.334, 0.6189], ["Si", 0.8272, 0.6627, 0.6219], ["Si", 0.8386, 0.1719, 0.6189], ["C", 0.168, 0.6725, 0.6053], ["C", 0.3362, 0.0048, 0.6065], ["C", 0.1704, 0.1713, 0.6056], ["C", 0.3329, 0.5066, 0.6071], ["C", 0.502, 0.8369, 0.6056], ["C", 0.5006, 0.3371, 0.6058], ["C", 0.6632, 0.6655, 0.6063], ["C", 0.8353, 0.0025, 0.6056], ["C", 0.6702, 0.17, 0.6046], ["C", 0.8345, 0.5012, 0.6063], ["C", 0.9967, 0.8352, 0.6073], ["C", 0.0011, 0.3393, 0.605], ["Si", 0.1669, 0.6672, 0.563], ["Si", 0.3338, 0.001, 0.5632], ["Si", 0.1675, 0.1674, 0.5631], ["Si", 0.3334, 0.5016, 0.5637], ["Si", 0.4999, 0.8335, 0.5629], ["Si", 0.4999, 0.3342, 0.5632], ["Si", 0.6658, 0.6657, 0.5634], ["Si", 0.8338, 0.0004, 0.5629], ["Si", 0.6674, 0.1673, 0.5625], ["Si", 0.8339, 0.5002, 0.5635], ["Si", 0.9989, 0.8333, 0.5638], ["Si", 0.0, 0.3348, 0.5629], ["C", 0.1667, 0.5, 0.5489], ["C", 0.3333, 0.8333, 0.5489], ["C", 0.1667, 1.0, 0.5489], ["C", 0.3333, 0.3333, 0.5489], ["C", 0.5, 0.6667, 0.5489], ["C", 0.5, 0.1667, 0.5489], ["C", 0.6667, 0.5, 0.5489], ["C", 0.8333, 0.8333, 0.5489], ["C", 0.6667, 1.0, 0.5489], ["C", 0.8333, 0.3333, 0.5489], ["C", 0.0, 0.6667, 0.5489], ["C", 0.0, 0.1667, 0.5489], ["Si", 0.1667, 0.5, 0.506], ["Si", 0.3333, 0.8333, 0.506], ["Si", 0.1667, 1.0, 0.506], ["Si", 0.3333, 0.3333, 0.506], ["Si", 0.5, 0.6667, 0.506], ["Si", 0.5, 0.1667, 0.506], ["Si", 0.6667, 0.5, 0.506], ["Si", 0.8333, 0.8333, 0.506], ["Si", 0.6667, 1.0, 0.506], ["Si", 0.8333, 0.3333, 0.506], ["Si", 0.0, 0.6667, 0.506], ["Si", 0.0, 0.1667, 0.506], ["C", 0.1667, 0.6667, 0.4918], ["C", 0.3333, 0.0, 0.4918], ["C", 0.1667, 0.1667, 0.4918], ["C", 0.3333, 0.5, 0.4918], ["C", 0.5, 0.8333, 0.4918], ["C", 0.5, 0.3333, 0.4918], ["C", 0.6667, 0.6667, 0.4918], ["C", 0.8333, 0.0, 0.4918], ["C", 0.6667, 0.1667, 0.4918], ["C", 0.8333, 0.5, 0.4918], ["C", 0.0, 0.8333, 0.4918], ["C", 0.0, 0.3333, 0.4918], ["Si", 0.1667, 0.6667, 0.4491], ["Si", 0.3333, 0.0, 0.4491], ["Si", 0.1667, 0.1667, 0.4491], ["Si", 0.3333, 0.5, 0.4491], ["Si", 0.5, 0.8333, 0.4491], ["Si", 0.5, 0.3333, 0.4491], ["Si", 0.6667, 0.6667, 0.4491], ["Si", 0.8333, 0.0, 0.4491], ["Si", 0.6667, 0.1667, 0.4491], ["Si", 0.8333, 0.5, 0.4491], ["Si", 0.0, 0.8333, 0.4491], ["Si", 0.0, 0.3333, 0.4491], ["C", 1.0, 0.5, 0.435], ["C", 0.1667, 0.8333, 0.435], ["C", 0.0, 0.0, 0.435], ["C", 0.1667, 0.3333, 0.435], ["C", 0.3333, 0.6667, 0.435], ["C", 0.3333, 0.1667, 0.435], ["C", 0.5, 0.5, 0.435], ["C", 0.6667, 0.8333, 0.435], ["C", 0.5, 1.0, 0.435], ["C", 0.6667, 0.3333, 0.435], ["C", 0.8333, 0.6667, 0.435], ["C", 0.8333, 0.1667, 0.435], ["Si", 1.0, 0.5, 0.3921], ["Si", 0.1667, 0.8333, 0.3921], ["Si", 0.0, 0.0, 0.3921], ["Si", 0.1667, 0.3333, 0.3921], ["Si", 0.3333, 0.6667, 0.3921], ["Si", 0.3333, 0.1667, 0.3921], ["Si", 0.5, 0.5, 0.3921], ["Si", 0.6667, 0.8333, 0.3921], ["Si", 0.5, 1.0, 0.3921], ["Si", 0.6667, 0.3333, 0.3921], ["Si", 0.8333, 0.6667, 0.3921], ["Si", 0.8333, 0.1667, 0.3921], ["C", 0.1667, 0.6667, 0.3779], ["C", 0.3333, 0.0, 0.3779], ["C", 0.1667, 0.1667, 0.3779], ["C", 0.3333, 0.5, 0.3779], ["C", 0.5, 0.8333, 0.3779], ["C", 0.5, 0.3333, 0.3779], ["C", 0.6667, 0.6667, 0.3779], ["C", 0.8333, 0.0, 0.3779], ["C", 0.6667, 0.1667, 0.3779], ["C", 0.8333, 0.5, 0.3779], ["C", 0.0, 0.8333, 0.3779], ["C", 0.0, 0.3333, 0.3779], ["H", 0.1667, 0.6667, 0.3536], ["H", 0.3333, 0.0, 0.3536], ["H", 0.1667, 0.1667, 0.3536], ["H", 0.3333, 0.5, 0.3536], ["H", 0.5, 0.8333, 0.3536], ["H", 0.5, 0.3333, 0.3536], ["H", 0.6667, 0.6667, 0.3536], ["H", 0.8333, 0.0, 0.3536], ["H", 0.6667, 0.1667, 0.3536], ["H", 0.8333, 0.5, 0.3536], ["H", 0.0, 0.8333, 0.3536], ["H", 0.0, 0.3333, 0.3536], ["Si", 0.9992, 0.5004, 0.9991], ["Si", 0.1622, 0.8333, 0.0004], ["Si", 0.9994, 0.0003, 0.0006], ["Si", 0.1604, 0.3284, 0.9988], ["Si", 0.3285, 0.6627, 0.0022], ["Si", 0.3344, 0.1645, 0.9999], ["Si", 0.4952, 0.4943, 0.9995], ["Si", 0.659, 0.829, 0.0003], ["Si", 0.4932, 0.9918, 0.0], ["Si", 0.6659, 0.3335, 0.999], ["Si", 0.8303, 0.6672, 0.0014], ["Si", 0.833, 0.1633, 0.9986], ["C", 0.164, 0.6673, 0.0147], ["C", 0.3312, 0.9986, 0.0145], ["C", 0.1673, 0.1658, 0.0136], ["C", 0.3284, 0.4947, 0.0142], ["C", 0.4956, 0.8297, 0.0155], ["C", 0.4991, 0.3303, 0.0145], ["C", 0.6614, 0.6634, 0.014], ["C", 0.83, 0.9963, 0.0138], ["C", 0.6642, 0.1634, 0.012], ["C", 0.8312, 0.4992, 0.0136], ["C", 0.9971, 0.8335, 0.0152], ["C", 0.996, 0.3306, 0.0141], ["Si", 0.166, 0.6668, 0.0571], ["Si", 0.3331, 1.0, 0.057], ["Si", 0.1672, 0.1669, 0.0567], ["Si", 0.3322, 0.4986, 0.0568], ["Si", 0.4993, 0.8329, 0.0575], ["Si", 0.4999, 0.3327, 0.0569], ["Si", 0.6655, 0.666, 0.0569], ["Si", 0.8328, 0.9994, 0.0567], ["Si", 0.6665, 0.1664, 0.056], ["Si", 0.8329, 0.4995, 0.0566], ["Si", 0.9997, 0.8336, 0.0573], ["Si", 0.9993, 0.3328, 0.0565], ["C", 0.1667, 0.5, 0.0711], ["C", 0.3333, 0.8333, 0.0711], ["C", 0.1667, 1.0, 0.0711], ["C", 0.3333, 0.3333, 0.0711], ["C", 0.5, 0.6667, 0.0711], ["C", 0.5, 0.1667, 0.0711], ["C", 0.6667, 0.5, 0.0711], ["C", 0.8333, 0.8333, 0.0711], ["C", 0.6667, 1.0, 0.0711], ["C", 0.8333, 0.3333, 0.0711], ["C", 0.0, 0.6667, 0.0711], ["C", 0.0, 0.1667, 0.0711], ["Si", 0.1667, 0.5, 0.1139], ["Si", 0.3333, 0.8333, 0.1139], ["Si", 0.1667, 1.0, 0.1139], ["Si", 0.3333, 0.3333, 0.1139], ["Si", 0.5, 0.6667, 0.1139], ["Si", 0.5, 0.1667, 0.1139], ["Si", 0.6667, 0.5, 0.1139], ["Si", 0.8333, 0.8333, 0.1139], ["Si", 0.6667, 1.0, 0.1139], ["Si", 0.8333, 0.3333, 0.1139], ["Si", 0.0, 0.6667, 0.1139], ["Si", 0.0, 0.1667, 0.1139], ["C", 0.1667, 0.6667, 0.1282], ["C", 0.3333, 0.0, 0.1282], ["C", 0.1667, 0.1667, 0.1282], ["C", 0.3333, 0.5, 0.1282], ["C", 0.5, 0.8333, 0.1282], ["C", 0.5, 0.3333, 0.1282], ["C", 0.6667, 0.6667, 0.1282], ["C", 0.8333, 0.0, 0.1282], ["C", 0.6667, 0.1667, 0.1282], ["C", 0.8333, 0.5, 0.1282], ["C", 0.0, 0.8333, 0.1282], ["C", 0.0, 0.3333, 0.1282], ["Si", 0.1667, 0.6667, 0.1709], ["Si", 0.3333, 0.0, 0.1709], ["Si", 0.1667, 0.1667, 0.1709], ["Si", 0.3333, 0.5, 0.1709], ["Si", 0.5, 0.8333, 0.1709], ["Si", 0.5, 0.3333, 0.1709], ["Si", 0.6667, 0.6667, 0.1709], ["Si", 0.8333, 0.0, 0.1709], ["Si", 0.6667, 0.1667, 0.1709], ["Si", 0.8333, 0.5, 0.1709], ["Si", 0.0, 0.8333, 0.1709], ["Si", 0.0, 0.3333, 0.1709], ["C", 1.0, 0.5, 0.185], ["C", 0.1667, 0.8333, 0.185], ["C", 0.0, 0.0, 0.185], ["C", 0.1667, 0.3333, 0.185], ["C", 0.3333, 0.6667, 0.185], ["C", 0.3333, 0.1667, 0.185], ["C", 0.5, 0.5, 0.185], ["C", 0.6667, 0.8333, 0.185], ["C", 0.5, 1.0, 0.185], ["C", 0.6667, 0.3333, 0.185], ["C", 0.8333, 0.6667, 0.185], ["C", 0.8333, 0.1667, 0.185], ["Si", 1.0, 0.5, 0.2278], ["Si", 0.1667, 0.8333, 0.2278], ["Si", 0.0, 0.0, 0.2278], ["Si", 0.1667, 0.3333, 0.2278], ["Si", 0.3333, 0.6667, 0.2278], ["Si", 0.3333, 0.1667, 0.2278], ["Si", 0.5, 0.5, 0.2278], ["Si", 0.6667, 0.8333, 0.2278], ["Si", 0.5, 1.0, 0.2278], ["Si", 0.6667, 0.3333, 0.2278], ["Si", 0.8333, 0.6667, 0.2278], ["Si", 0.8333, 0.1667, 0.2278], ["C", 0.1667, 0.6667, 0.2421], ["C", 0.3333, 0.0, 0.2421], ["C", 0.1667, 0.1667, 0.2421], ["C", 0.3333, 0.5, 0.2421], ["C", 0.5, 0.8333, 0.2421], ["C", 0.5, 0.3333, 0.2421], ["C", 0.6667, 0.6667, 0.2421], ["C", 0.8333, 0.0, 0.2421], ["C", 0.6667, 0.1667, 0.2421], ["C", 0.8333, 0.5, 0.2421], ["C", 0.0, 0.8333, 0.2421], ["C", 0.0, 0.3333, 0.2421], ["H", 0.1667, 0.6667, 0.2663], ["H", 0.3333, 0.0, 0.2663], ["H", 0.1667, 0.1667, 0.2663], ["H", 0.3333, 0.5, 0.2663], ["H", 0.5, 0.8333, 0.2663], ["H", 0.5, 0.3333, 0.2663], ["H", 0.6667, 0.6667, 0.2663], ["H", 0.8333, 0.0, 0.2663], ["H", 0.6667, 0.1667, 0.2663], ["H", 0.8333, 0.5, 0.2663], ["H", 0.0, 0.8333, 0.2663], ["H", 0.0, 0.3333, 0.2663], ["O", 0.6045, 0.5342, 0.7812], ["Ta", 0.8236, 0.0033, 0.8238], ["Ta", 0.0241, 0.3566, 0.8631], ["O", 0.8445, 0.1489, 0.9618], ["Ta", 0.095, 0.0149, 0.8703], ["O", 0.6627, 0.8318, 0.6563], ["O", 0.8869, 0.6535, 0.8241], ["O", 0.0312, 0.3428, 0.9089], ["N", 0.5943, 0.4722, 0.7164], ["Ta", 0.9706, 0.1398, 0.9304], ["N", 0.0426, 0.7553, 0.7721], ["O", 0.014, 0.4439, 0.8241], ["N", 0.7976, 0.6309, 0.6593], ["O", 0.1052, 0.8439, 0.8592], ["O", 0.8234, 0.094, 0.9002], ["Ta", 0.1498, 0.481, 0.9399], ["O", 0.5298, 0.1657, 0.8559], ["Ta", 0.7167, 0.1996, 0.6809], ["O", 0.3365, 0.5753, 0.9122], ["N", 0.8601, 0.1289, 0.7838], ["N", 0.8516, 0.1795, 0.658], ["Ta", 0.2465, 0.1864, 0.797], ["O", 0.8135, 0.2845, 0.8701], ["Ta", 0.4157, 0.7716, 0.7535], ["O", 0.887, 0.1926, 0.7157], ["O", 0.6515, 0.3072, 0.6557], ["O", 0.6301, 0.8221, 0.9639], ["O", 0.211, 0.3374, 0.7889], ["O", 0.4877, 0.7382, 0.7153], ["Ta", 0.9579, 0.6488, 0.865], ["O", 0.3136, 0.7988, 0.9182], ["Ta", 0.0223, 0.3164, 0.7958], ["O", 0.0121, 0.0358, 0.6569], ["O", 0.6185, 0.9095, 0.7586], ["O", 0.9814, 0.0094, 0.7122], ["O", 0.4769, 0.3893, 0.8979], ["Ta", 0.5498, 0.6405, 0.8127], ["N", 0.3407, 0.7136, 0.6608], ["O", 0.4997, 0.128, 0.9134], ["N", 0.376, 0.9168, 0.765], ["O", 0.3258, 0.6507, 0.9649], ["Ta", 0.9836, 0.8248, 0.9381], ["Ta", 0.7439, 0.1045, 0.7475], ["N", 0.9992, 0.1998, 0.8358], ["Ta", 0.4838, 0.7669, 0.9328], ["O", 0.3524, 0.1623, 0.9613], ["Ta", 0.6435, 0.1101, 0.8814], ["Ta", 0.5029, 0.3329, 0.9388], ["O", 0.8771, 0.9133, 0.9174], ["O", 0.1454, 0.3268, 0.6555], ["O", 0.5982, 0.6925, 0.9106], ["O", 0.4124, 0.6645, 0.7885], ["Ta", 0.7874, 0.5495, 0.6961], ["O", 0.0055, 0.0088, 0.9629], ["Ta", 0.3362, 0.0535, 0.7482], ["Ta", 0.6111, 0.3809, 0.7542], ["N", 0.0187, 0.5104, 0.9614], ["Ta", 0.1521, 0.6958, 0.6821], ["N", 0.5762, 0.9195, 0.9038], ["Ta", 0.6083, 0.3606, 0.8434], ["Ta", 0.0244, 0.6039, 0.7482], ["O", 0.6612, 0.2163, 0.7551], ["Ta", 0.5235, 0.8431, 0.6795], ["O", 0.534, 0.0175, 0.6562], ["O", 0.4809, 0.4395, 0.8358], ["O", 0.3476, 0.1825, 0.6581], ["O", 0.6594, 0.3375, 0.9614], ["N", 0.8956, 0.9267, 0.8575], ["O", 0.4656, 0.2108, 0.7216], ["O", 0.0597, 0.5581, 0.8742], ["N", 0.8147, 0.5149, 0.7562], ["N", 0.0322, 0.5385, 0.6596], ["Ta", 0.4056, 0.3256, 0.6901], ["O", 0.1111, 0.1577, 0.899], ["O", 0.2205, 0.6726, 0.7265], ["O", 0.1671, 0.9645, 0.9099], ["O", 0.1716, 0.8456, 0.6564], ["O", 0.6793, 0.3633, 0.8071], ["O", 0.469, 0.4739, 0.6586], ["O", 0.241, 0.4352, 0.8624], ["O", 0.9313, 0.6961, 0.9055], ["Ta", 0.0181, 0.8861, 0.7342], ["N", 0.9881, 0.6983, 0.7109], ["N", 0.4896, 0.4678, 0.9614], ["O", 0.6134, 0.0249, 0.707], ["O", 0.0361, 0.4398, 0.7635], ["N", 0.1425, 0.3182, 0.9598], ["N", 0.7371, 0.7961, 0.8056], ["N", 0.1548, 0.8524, 0.962], ["O", 0.2172, 0.9491, 0.7165], ["O", 0.4656, 0.9598, 0.9635], ["O", 0.8414, 0.6901, 0.9646], ["Ta", 0.4271, 0.5252, 0.8798], ["O", 0.4257, 0.2356, 0.7797], ["O", 0.8066, 0.3806, 0.7018], ["Ta", 0.7151, 0.8684, 0.8856], ["Ta", 0.0348, 0.1812, 0.6862], ["N", 0.1528, 0.0407, 0.7679], ["N", 0.2281, 0.2804, 0.706], ["O", 0.8312, 0.7948, 0.7509], ["O", 0.2218, 0.121, 0.8374], ["Ta", 0.3259, 0.9637, 0.9327], ["Ta", 0.8313, 0.6757, 0.785], ["N", 0.5527, 0.6966, 0.8553], ["O", 0.7492, 0.4962, 0.8688], ["N", 0.6803, 0.9965, 0.849]]}, "structure_after_r2scan": {"lattice_angstrom": [[9.228, 5.328, 0.0], [-9.228, 5.328, 0.0], [0.0, 0.0, 44.203]], "sites_fractional": [["Si", 0.0027, 0.5056, 0.6215], ["Si", 0.1678, 0.8367, 0.6196], ["Si", 0.0047, 0.0064, 0.6208], ["Si", 0.1641, 0.3324, 0.6215], ["Si", 0.3346, 0.6721, 0.6204], ["Si", 0.3385, 0.1702, 0.6198], ["Si", 0.4987, 0.4985, 0.6208], ["Si", 0.6719, 0.8347, 0.617], ["Si", 0.5035, 0.0037, 0.6187], ["Si", 0.6693, 0.3372, 0.6186], ["Si", 0.8328, 0.6686, 0.6204], ["Si", 0.8362, 0.1703, 0.6198], ["C", 0.1681, 0.6699, 0.6057], ["C", 0.3355, 0.0021, 0.606], ["C", 0.1711, 0.1703, 0.606], ["C", 0.3324, 0.5019, 0.6076], ["C", 0.5031, 0.8361, 0.6053], ["C", 0.5028, 0.3362, 0.6052], ["C", 0.6653, 0.6652, 0.6054], ["C", 0.8373, 0.0036, 0.6056], ["C", 0.6685, 0.1699, 0.6051], ["C", 0.8361, 0.5028, 0.6059], ["C", 0.0009, 0.8371, 0.6066], ["C", 0.002, 0.3379, 0.6064], ["Si", 0.1665, 0.6665, 0.5631], ["Si", 0.3335, 0.0003, 0.563], ["Si", 0.1675, 0.1673, 0.5634], ["Si", 0.3327, 0.5001, 0.5638], ["Si", 0.5, 0.8335, 0.5626], ["Si", 0.5004, 0.3339, 0.5629], ["Si", 0.6661, 0.6655, 0.5629], ["Si", 0.8346, 0.001, 0.5629], ["Si", 0.667, 0.1673, 0.5627], ["Si", 0.8342, 0.5003, 0.5632], ["Si", 0.0, 0.834, 0.5635], ["Si", 0.0004, 0.3346, 0.5635], ["C", 0.1667, 0.5, 0.5489], ["C", 0.3333, 0.8333, 0.5489], ["C", 0.1667, 1.0, 0.5489], ["C", 0.3333, 0.3333, 0.5489], ["C", 0.5, 0.6667, 0.5489], ["C", 0.5, 0.1667, 0.5489], ["C", 0.6667, 0.5, 0.5489], ["C", 0.8333, 0.8333, 0.5489], ["C", 0.6667, 1.0, 0.5489], ["C", 0.8333, 0.3333, 0.5489], ["C", 0.0, 0.6667, 0.5489], ["C", 0.0, 0.1667, 0.5489], ["Si", 0.1667, 0.5, 0.506], ["Si", 0.3333, 0.8333, 0.506], ["Si", 0.1667, 1.0, 0.506], ["Si", 0.3333, 0.3333, 0.506], ["Si", 0.5, 0.6667, 0.506], ["Si", 0.5, 0.1667, 0.506], ["Si", 0.6667, 0.5, 0.506], ["Si", 0.8333, 0.8333, 0.506], ["Si", 0.6667, 1.0, 0.506], ["Si", 0.8333, 0.3333, 0.506], ["Si", 0.0, 0.6667, 0.506], ["Si", 0.0, 0.1667, 0.506], ["C", 0.1667, 0.6667, 0.4918], ["C", 0.3333, 0.0, 0.4918], ["C", 0.1667, 0.1667, 0.4918], ["C", 0.3333, 0.5, 0.4918], ["C", 0.5, 0.8333, 0.4918], ["C", 0.5, 0.3333, 0.4918], ["C", 0.6667, 0.6667, 0.4918], ["C", 0.8333, 0.0, 0.4918], ["C", 0.6667, 0.1667, 0.4918], ["C", 0.8333, 0.5, 0.4918], ["C", 0.0, 0.8333, 0.4918], ["C", 0.0, 0.3333, 0.4918], ["Si", 0.1667, 0.6667, 0.4491], ["Si", 0.3333, 0.0, 0.4491], ["Si", 0.1667, 0.1667, 0.4491], ["Si", 0.3333, 0.5, 0.4491], ["Si", 0.5, 0.8333, 0.4491], ["Si", 0.5, 0.3333, 0.4491], ["Si", 0.6667, 0.6667, 0.4491], ["Si", 0.8333, 0.0, 0.4491], ["Si", 0.6667, 0.1667, 0.4491], ["Si", 0.8333, 0.5, 0.4491], ["Si", 0.0, 0.8333, 0.4491], ["Si", 0.0, 0.3333, 0.4491], ["C", 1.0, 0.5, 0.435], ["C", 0.1667, 0.8333, 0.435], ["C", 0.0, 0.0, 0.435], ["C", 0.1667, 0.3333, 0.435], ["C", 0.3333, 0.6667, 0.435], ["C", 0.3333, 0.1667, 0.435], ["C", 0.5, 0.5, 0.435], ["C", 0.6667, 0.8333, 0.435], ["C", 0.5, 1.0, 0.435], ["C", 0.6667, 0.3333, 0.435], ["C", 0.8333, 0.6667, 0.435], ["C", 0.8333, 0.1667, 0.435], ["Si", 1.0, 0.5, 0.3921], ["Si", 0.1667, 0.8333, 0.3921], ["Si", 0.0, 0.0, 0.3921], ["Si", 0.1667, 0.3333, 0.3921], ["Si", 0.3333, 0.6667, 0.3921], ["Si", 0.3333, 0.1667, 0.3921], ["Si", 0.5, 0.5, 0.3921], ["Si", 0.6667, 0.8333, 0.3921], ["Si", 0.5, 1.0, 0.3921], ["Si", 0.6667, 0.3333, 0.3921], ["Si", 0.8333, 0.6667, 0.3921], ["Si", 0.8333, 0.1667, 0.3921], ["C", 0.1667, 0.6667, 0.3779], ["C", 0.3333, 0.0, 0.3779], ["C", 0.1667, 0.1667, 0.3779], ["C", 0.3333, 0.5, 0.3779], ["C", 0.5, 0.8333, 0.3779], ["C", 0.5, 0.3333, 0.3779], ["C", 0.6667, 0.6667, 0.3779], ["C", 0.8333, 0.0, 0.3779], ["C", 0.6667, 0.1667, 0.3779], ["C", 0.8333, 0.5, 0.3779], ["C", 0.0, 0.8333, 0.3779], ["C", 0.0, 0.3333, 0.3779], ["H", 0.1667, 0.6667, 0.3536], ["H", 0.3333, 0.0, 0.3536], ["H", 0.1667, 0.1667, 0.3536], ["H", 0.3333, 0.5, 0.3536], ["H", 0.5, 0.8333, 0.3536], ["H", 0.5, 0.3333, 0.3536], ["H", 0.6667, 0.6667, 0.3536], ["H", 0.8333, 0.0, 0.3536], ["H", 0.6667, 0.1667, 0.3536], ["H", 0.8333, 0.5, 0.3536], ["H", 0.0, 0.8333, 0.3536], ["H", 0.0, 0.3333, 0.3536], ["Si", 0.9995, 0.5, 0.9996], ["Si", 0.1638, 0.8329, 0.0002], ["Si", 0.0015, 0.0006, 0.001], ["Si", 0.1614, 0.3282, 0.9994], ["Si", 0.3292, 0.6631, 0.0024], ["Si", 0.3353, 0.1639, 0.0002], ["Si", 0.4967, 0.4943, 0.9993], ["Si", 0.6589, 0.8266, 0.0004], ["Si", 0.4935, 0.991, 0.9998], ["Si", 0.6675, 0.3333, 0.9991], ["Si", 0.832, 0.6677, 0.0013], ["Si", 0.8321, 0.1613, 0.9983], ["C", 0.1648, 0.6668, 0.0148], ["C", 0.3322, 0.9981, 0.0144], ["C", 0.1689, 0.1663, 0.0139], ["C", 0.3299, 0.4951, 0.0139], ["C", 0.4966, 0.8298, 0.0154], ["C", 0.5, 0.3301, 0.0144], ["C", 0.6627, 0.6626, 0.014], ["C", 0.8302, 0.9952, 0.0134], ["C", 0.6646, 0.1625, 0.0117], ["C", 0.832, 0.4993, 0.0137], ["C", 0.9988, 0.8335, 0.0152], ["C", 0.9955, 0.3291, 0.0139], ["Si", 0.1662, 0.6669, 0.0571], ["Si", 0.3332, 0.9997, 0.057], ["Si", 0.1676, 0.167, 0.0569], ["Si", 0.3325, 0.4985, 0.0568], ["Si", 0.4993, 0.8329, 0.0575], ["Si", 0.5, 0.3327, 0.0569], ["Si", 0.6656, 0.6656, 0.0569], ["Si", 0.8326, 0.999, 0.0566], ["Si", 0.6665, 0.166, 0.056], ["Si", 0.833, 0.4996, 0.0567], ["Si", 1.0, 0.8336, 0.0573], ["Si", 0.999, 0.3324, 0.0565], ["C", 0.1667, 0.5, 0.0711], ["C", 0.3333, 0.8333, 0.0711], ["C", 0.1667, 1.0, 0.0711], ["C", 0.3333, 0.3333, 0.0711], ["C", 0.5, 0.6667, 0.0711], ["C", 0.5, 0.1667, 0.0711], ["C", 0.6667, 0.5, 0.0711], ["C", 0.8333, 0.8333, 0.0711], ["C", 0.6667, 1.0, 0.0711], ["C", 0.8333, 0.3333, 0.0711], ["C", 0.0, 0.6667, 0.0711], ["C", 0.0, 0.1667, 0.0711], ["Si", 0.1667, 0.5, 0.1139], ["Si", 0.3333, 0.8333, 0.1139], ["Si", 0.1667, 1.0, 0.1139], ["Si", 0.3333, 0.3333, 0.1139], ["Si", 0.5, 0.6667, 0.1139], ["Si", 0.5, 0.1667, 0.1139], ["Si", 0.6667, 0.5, 0.1139], ["Si", 0.8333, 0.8333, 0.1139], ["Si", 0.6667, 1.0, 0.1139], ["Si", 0.8333, 0.3333, 0.1139], ["Si", 0.0, 0.6667, 0.1139], ["Si", 0.0, 0.1667, 0.1139], ["C", 0.1667, 0.6667, 0.1282], ["C", 0.3333, 0.0, 0.1282], ["C", 0.1667, 0.1667, 0.1282], ["C", 0.3333, 0.5, 0.1282], ["C", 0.5, 0.8333, 0.1282], ["C", 0.5, 0.3333, 0.1282], ["C", 0.6667, 0.6667, 0.1282], ["C", 0.8333, 0.0, 0.1282], ["C", 0.6667, 0.1667, 0.1282], ["C", 0.8333, 0.5, 0.1282], ["C", 0.0, 0.8333, 0.1282], ["C", 0.0, 0.3333, 0.1282], ["Si", 0.1667, 0.6667, 0.1709], ["Si", 0.3333, 0.0, 0.1709], ["Si", 0.1667, 0.1667, 0.1709], ["Si", 0.3333, 0.5, 0.1709], ["Si", 0.5, 0.8333, 0.1709], ["Si", 0.5, 0.3333, 0.1709], ["Si", 0.6667, 0.6667, 0.1709], ["Si", 0.8333, 0.0, 0.1709], ["Si", 0.6667, 0.1667, 0.1709], ["Si", 0.8333, 0.5, 0.1709], ["Si", 0.0, 0.8333, 0.1709], ["Si", 0.0, 0.3333, 0.1709], ["C", 1.0, 0.5, 0.185], ["C", 0.1667, 0.8333, 0.185], ["C", 0.0, 0.0, 0.185], ["C", 0.1667, 0.3333, 0.185], ["C", 0.3333, 0.6667, 0.185], ["C", 0.3333, 0.1667, 0.185], ["C", 0.5, 0.5, 0.185], ["C", 0.6667, 0.8333, 0.185], ["C", 0.5, 1.0, 0.185], ["C", 0.6667, 0.3333, 0.185], ["C", 0.8333, 0.6667, 0.185], ["C", 0.8333, 0.1667, 0.185], ["Si", 1.0, 0.5, 0.2278], ["Si", 0.1667, 0.8333, 0.2278], ["Si", 0.0, 0.0, 0.2278], ["Si", 0.1667, 0.3333, 0.2278], ["Si", 0.3333, 0.6667, 0.2278], ["Si", 0.3333, 0.1667, 0.2278], ["Si", 0.5, 0.5, 0.2278], ["Si", 0.6667, 0.8333, 0.2278], ["Si", 0.5, 1.0, 0.2278], ["Si", 0.6667, 0.3333, 0.2278], ["Si", 0.8333, 0.6667, 0.2278], ["Si", 0.8333, 0.1667, 0.2278], ["C", 0.1667, 0.6667, 0.2421], ["C", 0.3333, 0.0, 0.2421], ["C", 0.1667, 0.1667, 0.2421], ["C", 0.3333, 0.5, 0.2421], ["C", 0.5, 0.8333, 0.2421], ["C", 0.5, 0.3333, 0.2421], ["C", 0.6667, 0.6667, 0.2421], ["C", 0.8333, 0.0, 0.2421], ["C", 0.6667, 0.1667, 0.2421], ["C", 0.8333, 0.5, 0.2421], ["C", 0.0, 0.8333, 0.2421], ["C", 0.0, 0.3333, 0.2421], ["H", 0.1667, 0.6667, 0.2663], ["H", 0.3333, 0.0, 0.2663], ["H", 0.1667, 0.1667, 0.2663], ["H", 0.3333, 0.5, 0.2663], ["H", 0.5, 0.8333, 0.2663], ["H", 0.5, 0.3333, 0.2663], ["H", 0.6667, 0.6667, 0.2663], ["H", 0.8333, 0.0, 0.2663], ["H", 0.6667, 0.1667, 0.2663], ["H", 0.8333, 0.5, 0.2663], ["H", 0.0, 0.8333, 0.2663], ["H", 0.0, 0.3333, 0.2663], ["O", 0.6542, 0.5143, 0.7756], ["Ta", 0.8182, 0.954, 0.8243], ["Ta", 0.0114, 0.3006, 0.8668], ["O", 0.8431, 0.1445, 0.961], ["Ta", 0.0971, 0.0128, 0.8671], ["O", 0.6724, 0.8291, 0.6547], ["O", 0.9343, 0.6478, 0.822], ["O", 0.0221, 0.3394, 0.9118], ["N", 0.6426, 0.4685, 0.7113], ["Ta", 0.9819, 0.1453, 0.9324], ["N", 0.0925, 0.7245, 0.7716], ["O", 0.0023, 0.3753, 0.8274], ["N", 0.8229, 0.6545, 0.6584], ["O", 0.1126, 0.8416, 0.8613], ["O", 0.851, 0.1088, 0.8938], ["Ta", 0.1493, 0.484, 0.9403], ["O", 0.5223, 0.1232, 0.8508], ["Ta", 0.6936, 0.1833, 0.6816], ["O", 0.3308, 0.5844, 0.9118], ["N", 0.8637, 0.092, 0.7864], ["N", 0.8282, 0.1756, 0.6582], ["Ta", 0.3202, 0.1788, 0.7969], ["O", 0.7865, 0.2755, 0.8689], ["Ta", 0.4413, 0.7268, 0.7496], ["O", 0.9284, 0.1439, 0.7193], ["O", 0.6713, 0.3344, 0.657], ["O", 0.6257, 0.8101, 0.964], ["O", 0.2184, 0.271, 0.7889], ["O", 0.5093, 0.7124, 0.7095], ["Ta", 0.9646, 0.6406, 0.8655], ["O", 0.3269, 0.8122, 0.9157], ["Ta", 0.0362, 0.2677, 0.7985], ["O", 0.0123, 0.0255, 0.6574], ["O", 0.6594, 0.8608, 0.7523], ["O", 0.0743, 0.9999, 0.7113], ["O", 0.4739, 0.3799, 0.8981], ["Ta", 0.5619, 0.583, 0.8088], ["N", 0.3422, 0.6999, 0.6597], ["O", 0.4993, 0.1259, 0.9115], ["N", 0.4256, 0.8805, 0.7636], ["O", 0.324, 0.652, 0.9649], ["Ta", 0.9892, 0.8242, 0.938], ["Ta", 0.7655, 0.0577, 0.7468], ["N", 0.011, 0.1455, 0.839], ["Ta", 0.4834, 0.7698, 0.9331], ["O", 0.3565, 0.1628, 0.9614], ["Ta", 0.6359, 0.0882, 0.879], ["Ta", 0.5075, 0.3335, 0.9392], ["O", 0.8749, 0.9182, 0.9207], ["O", 0.1425, 0.3119, 0.6581], ["O", 0.5897, 0.6897, 0.9081], ["O", 0.4338, 0.6096, 0.7827], ["Ta", 0.8307, 0.5385, 0.6869], ["O", 0.0173, 0.0157, 0.9634], ["Ta", 0.4174, 0.0376, 0.7452], ["Ta", 0.6642, 0.3634, 0.7453], ["N", 0.02, 0.5118, 0.9618], ["Ta", 0.167, 0.6896, 0.6823], ["N", 0.6051, 0.9356, 0.9089], ["Ta", 0.6463, 0.3313, 0.8417], ["Ta", 0.0595, 0.5674, 0.7494], ["O", 0.6592, 0.1556, 0.7534], ["Ta", 0.5311, 0.8317, 0.6776], ["O", 0.5204, 0.0067, 0.6565], ["O", 0.4916, 0.362, 0.8223], ["O", 0.3588, 0.1793, 0.6566], ["O", 0.6633, 0.3376, 0.9615], ["N", 0.8881, 0.8853, 0.8601], ["O", 0.5089, 0.1901, 0.7111], ["O", 0.0434, 0.5277, 0.8727], ["N", 0.8574, 0.4866, 0.7592], ["N", 0.0122, 0.5309, 0.6613], ["Ta", 0.4481, 0.3275, 0.6877], ["O", 0.1065, 0.1539, 0.898], ["O", 0.2456, 0.6384, 0.7238], ["O", 0.1675, 0.9691, 0.9102], ["O", 0.1751, 0.8362, 0.6568], ["O", 0.7363, 0.3361, 0.8088], ["O", 0.4865, 0.4759, 0.6576], ["O", 0.223, 0.3991, 0.8666], ["O", 0.9377, 0.6907, 0.907], ["Ta", 0.0923, 0.8723, 0.7368], ["N", 0.0105, 0.6721, 0.712], ["N", 0.4908, 0.4687, 0.9608], ["O", 0.6285, 0.0023, 0.7059], ["O", 0.0801, 0.413, 0.7687], ["N", 0.1453, 0.3193, 0.9598], ["N", 0.7472, 0.7552, 0.8067], ["N", 0.1586, 0.8522, 0.9617], ["O", 0.2815, 0.9096, 0.7157], ["O", 0.4658, 0.9576, 0.9631], ["O", 0.8444, 0.6922, 0.9645], ["Ta", 0.4134, 0.5086, 0.8822], ["O", 0.4878, 0.2339, 0.7699], ["O", 0.8005, 0.3384, 0.7094], ["Ta", 0.7317, 0.8714, 0.8887], ["Ta", 0.081, 0.1655, 0.6905], ["N", 0.2425, 0.0213, 0.7669], ["N", 0.2761, 0.2843, 0.7068], ["O", 0.914, 0.816, 0.7571], ["O", 0.2375, 0.0952, 0.8345], ["Ta", 0.3289, 0.9697, 0.932], ["Ta", 0.8697, 0.6556, 0.7837], ["N", 0.5185, 0.6175, 0.849], ["O", 0.7527, 0.5075, 0.8637], ["N", 0.6777, 0.9588, 0.8501]]}, "definitions": "The barrier for holes is the channel's valence edge less the insulator's, and that for electrons is the insulator's conduction edge less the channel's. By our own rule, the glass's valence edge passes over one filled level for every 20 anions, which in oxides usually puts it 0.2 to 0.7 eV under the highest, and with nitrogen can put it further. Its conduction edge passes over up to as many empty levels that are spread over fewer than ten atoms.", "run_times": ["r²SCAN and HSE06 on the channel's crystal (8 atoms): 8 s on 16 vCPUs (Intel Xeon).", "melt, quench and vibrations of the glass with PET-MAD, 6 runs (98 atoms): 1,614 to 2,679 s each on 4 vCPUs (AMD EPYC).", "r²SCAN relaxation of the glass in the DFT code, 6 runs (98 atoms): 198 to 735 s each on 16 vCPUs (AMD EPYC, Intel Xeon).", "levels of the glass in the DFT code, once with HSE06 and twice with dielectric-dependent PBE0, 6 runs (98 atoms): 195 to 745 s each on 16 vCPUs (AMD EPYC, Intel Xeon).", "melt and quench of the insulator on the channel with PET-MAD, 10 runs (274 atoms): 684 to 1,624 s each on 16 vCPUs (AMD EPYC, Intel Xeon).", "r²SCAN relaxation of the stack in the DFT code, 10 runs (370 atoms): 190 to 437 s each on 16 vCPUs (AMD EPYC, Intel Xeon)."]}